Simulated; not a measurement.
{"formula": "Ni2Zn11", "space_group": "I-43m", "property": "phonon-limited electrical resistivity", "method": {"name": "Harmonic phonons and their coupling to the electrons by linear response in r²SCAN, without spin–orbit coupling, and then the Boltzmann equation, whose result our own script scales to the converged plasma energy", "program": "dft", "known_error": "In our tests it gave 0.35 to 1.6 times the measured resistivities of 37 compounds, and typically 0.85 times."}, "notes": ["The mesh of phonons stands for a supercell 15 Å wide. The electrons' smearing of 0.4 eV, with which the phonons were calculated, can hide a weak charge-density wave. For the sums over the Fermi surface, the phonons and their coupling were interpolated onto a much denser mesh.", "The wire is a square one along an edge of the cubic cell, whose walls scatter every electron diffusely. Wires in other directions may differ: in our two tests on cubic metals, they gave up to 7% more in NiAl, and about twice as much in ReO₃.", "In our tests on 20 superconductors, λ in r²SCAN was typically 1.5 times the value inferred from experiment."], "caution": "Some of these results are doubtful; see the notes after them.", "values": {"resistivity_300K_microohm_cm": 8.8, "resistivity_rise_300K_percent_per_K": 0.35, "resistivity_77K_microohm_cm": 1.6, "resistivity_of_8nm_wire_along_best_of_three_axes_300K_microohm_cm": 53, "current_weighted_mean_free_path_300K_nm": 30, "drude_lifetime_300K_fs": 26, "electronic_thermal_conductivity_by_wiedemann_franz_300K_W_per_m_K": 83, "plasma_energy_eV": 4.6, "root_mean_square_fermi_speed_1e6_m_per_s": 1.07, "states_of_both_spins_at_fermi_level_per_eV_per_atom": 0.09, "electron_phonon_coupling_lambda": 0.14, "transport_electron_phonon_coupling": 0.16, "phonon_energy_below_which_half_of_the_transport_coupling_lies_meV": 13, "phonon_energy_below_which_half_of_the_resistivity_at_77K_lies_meV": 11}, "structure": {"cell": {"a": 8.815}, "sites": [["Ni", "8c", 0.1717, 0.1717, 0.1717], ["Zn", "8c", 0.3953, 0.3953, 0.3953], ["Zn", "12e", 0.355, 0, 0], ["Zn", "24g", 0.1932, 0.1932, 0.4554]], "relaxed_in": "r²SCAN", "starting_structure": "a measured one from the Crystallography Open Database"}, "ground_state": {"method": "r²SCAN", "program": "dft", "energy_above_hull_meV_per_atom": 0, "magnetic_order": "none"}, "notes_on_the_results": {"notes": ["The density of states is averaged over much less than 0.1 eV, and a mean over that range differs from it.", "In μΩ cm, the resistivity is 1207 times the transport coupling, λ_tr, over the square of the plasma energy in eV, times 0.97 for how fully 300 K excites the phonons, and times 1.00 for the rest: the current favours the states that scatter least, and the bands change within kT of the Fermi level. The rise with temperature and the value at 77 K are by Ziman's formula, which at 77 K lay 10 to 80% above the full Boltzmann equation in our tests.", "The mean free path isn't scaled to the converged plasma energy, and its convergence with the mesh for the Fermi surface wasn't checked. With an eighth of the points on the mesh for the Fermi surface, the resistivity comes out 7% lower, and the wire's differs by 1%. That is usually mostly the coarser mesh's own error, and no error bar. The full mesh's density of states is within 3% of the converged one. The phonons' own mesh wasn't refined."]}, "run_times": {"this_property": ["r²SCAN single point (26 atoms, 3×3×3 k-mesh): 13 s on 4 vCPUs (Intel Xeon).", "r²SCAN single point (26 atoms, 7×7×7 k-mesh): 17 s on 16 vCPUs (AMD EPYC).", "r²SCAN relaxation (26 atoms, 5×5×5 k-mesh, 3 steps): 12 s on 16 vCPUs (AMD EPYC).", "r²SCAN DFPT electron–phonon coupling with its ground state, Boltzmann resistivity and Eliashberg equations (26 atoms, 4×4×4 k-mesh, 2×2×2 q-mesh, 12×12×12 fine k- and q-mesh): 52 min on 60 vCPUs (Intel Xeon).", "Together these used 52 vCPU-hours."]}}